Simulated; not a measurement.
{"formula": "RbF", "space_group": "Fm-3m", "property": "the optical frequencies, with the atoms that move in each", "method": {"name": "lattice dynamics at Γ, starting from the crystal as relaxed in PBE+D3", "program": "our DFT code", "run_in": "PBE+D3", "as_run": ["Our DFT code calculated the vibrations at Γ by perturbation theory in PBE+D3, for the relaxed crystal."], "in_general": "The harmonic frequencies at the zone centre of the primitive cell are calculated in the ground state's own method and magnetic order, for a metal or an insulator. They leave out the longitudinal shift, anharmonicity and the rest of the zone, so they can't show that a crystal is stable. Against 15 or more crystals' measurements, r²SCAN's and HSE06's highest frequency was typically 2 or 3% off, more if soft. Our DFT code gives the force constants, or VASP the forces on displaced atoms, from which our own scripts take them. The scripts impose the crystal's symmetry and the acoustic sum rule, and find the modes."}, "notes": ["Our DFT code calculated the vibrations at Γ by perturbation theory in PBE+D3, for the relaxed crystal."], "structure": {"cell": {"a": 5.671}, "sites": [["Rb", "4a", 0, 0, 0], ["F", "4b", 0.5, 0.5, 0.5]], "relaxed_in": "PBE+D3", "starting_structure": "a measured one from the Crystallography Open Database"}, "values": {"lowest_optical_vibration_at_Γ_in_cm⁻¹": 146, "highest_vibration_at_Γ_without_the_longitudinal_shift_in_cm⁻¹": 146}, "notes_on_the_results": {"notes": ["Optical vibrations at Γ in cm⁻¹: 146 (×3). Its kinetic energy is 82% F and 18% Rb. In a polar crystal these are the transverse frequencies.", "Each element's frequency in cm⁻¹, if one of its atoms moved in every primitive cell, all in step, with the other atoms held, as a root mean square over sites and directions: Rb 62 and F 132. The root mean square of all the frequencies at Γ, with the three acoustic ones as zero, is 104 cm⁻¹."]}, "run_times": {"this_calculation": ["Our DFT code, PBE+D3 DFPT Γ-point phonons with their ground state (2 atoms, 6×6×6 k-mesh): 2 s on 4 vCPUs (AMD EPYC)."]}}